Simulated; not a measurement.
{"formula": "NbS4", "space_group": "C2/c", "property": "point defect", "of": {"defect": "F on S's site", "site": ["S", "8f", 0.2265, 0.3099, 0.7564]}, "method": {"name": "r²SCAN+rVV10 supercell at one k-point, searched from several starting structures in PBEsol, corrected for its size, and set against HSE06's band edges", "program": "VASP 6.6.1, with our DFT code for the band edges and the permittivity, and pydefect 0.10.1 for the correction", "known_error": "Twenty donors' levels were 0.15 eV from measured ones on average, but the seven deeper than 0.1 eV were 0.4 off and the worst 1.4; formation energies were 0.5 eV off for Schottky and Frenkel pairs, nearly all in halides, and a like calculation of neutral oxygen vacancies was 0.8 eV off."}, "notes": ["Charges from +1 to −1 were calculated, in a supercell of 60 atoms whose images lie 10.5 Å apart. There, at one mean-value k-point, away from Γ, VASP relaxed twelve defect structures with PBEsol, and then, with r²SCAN+rVV10, the best at each charge that the defect held. A relaxation stops, often at its first step in the second functional, once it is predicted to gain under 4 meV more in the first or 8 meV in the second, and that gain is counted. One that runs out of steps may have up to 50 meV left. The size correction (after Kumagai and Oba) uses a static permittivity of 5.1 to 11.8 by axis. Of three sites it is on the one that is lowest at a charge of +1, by 0.04 and 0.41 eV in PBEsol. Its other charges were started only there, and on another site its levels may differ. Of the four sites that S has, only three were calculated.", "Only the nearest neighbours are listed, so longer bonds may be left out."], "caution": "Some of these results are doubtful; see the notes after them.", "structure": {"cell": {"a": 13.261, "b": 10.491, "c": 7.012, "beta": 112.78}, "sites": [["Nb", "8f", 0.133, 0.2516, 0.3828], ["S", "8f", 0.0114, 0.1539, 0.019], ["S", "8f", 0.03, 0.3488, 0.0361], ["S", "8f", 0.2265, 0.3099, 0.7564], ["S", "8f", 0.2474, 0.4407, 0.5558]], "relaxed_in": "r²SCAN+rVV10", "starting_structure": "a guess, made by putting other elements into another crystal's structure, and relaxing or resizing it with learned potentials"}, "values": {"host_band_gap_eV": 1.61, "stable_charges": [0, -1], "further_charges_may_be_stable": true, "transition_levels": [{"charges": "0/-1", "above_valence_band_eV": 0.49, "below_conduction_band_eV": 1.11}], "formation_energy_with_fermi_level_at_valence_band_top_eV": {"0": 0.97, "-1": 1.47}, "formation_energy_with_fermi_level_in_mid_gap_eV": 0.66, "growth_for_these_energies": {"favours_the_defect": "most", "chemical_potentials_from_elements_at_0_K_eV": {"F": -3.25, "S": 0.0}, "in_equilibrium_with": ["the phases into which the crystal would decompose, in its place", "elemental S", "solid NbS₃ from the Materials Project", "solid NbF₅ from the Materials Project"]}, "unpaired_electrons": {"0": 1, "-1": 0}, "capture_of_a_carrier": {"charge_before": 0, "captures": "electron", "zero_phonon_line_eV": 1.11, "relaxation_energy_eV": 0.15, "mean_phonon_energy_meV": 36, "huang_rhys_factor": 4.3, "classical_barrier_to_nonradiative_capture_eV": 1.51, "emission_peak_if_radiative_eV": 0.96, "emission_width_at_300_K_eV": 0.23}}, "ground_state": {"method": "r²SCAN+rVV10", "program": "our DFT code", "energy_above_hull_meV_per_atom": 16, "magnetic_order": "none"}, "notes_on_the_results": {"notes": ["Aligned by the mean electrostatic potential, HSE06's valence-band top lies 0.29 eV below r²SCAN+rVV10's, and its conduction-band bottom 0.22 eV above r²SCAN+rVV10's, whose gap is 1.10 eV with the supercell's settings. Unless it is said below, a deep level stays put while those edges move, so its depth changes by that edge's shift.", "At a charge of 0, with one unpaired electron and 66% of the atoms' spin on two Nb, it has 2 Nb at 2.20 Å, where S had 1 S at 2.06 Å and 2 Nb at 2.50 Å (of which 1 S is now 2.77 Å away), and lies 1.0 Å off the site. At a charge of −1, it has 2 Nb at 2.19 Å, where S had 1 S at 2.06 Å and 2 Nb at 2.50 Å (of which 1 S is now 2.82 Å away), and lies 1.0 Å off the site.", "These energies put the crystal 16 meV per atom above its competing phases of other formulas, which is within the functional's error, so it is taken as level with them, which narrows the chemical potentials' range or fixes them.", "At a charge of 0 the defect can capture an electron from the conduction-band bottom, which frees 1.11 eV. The atoms then move, by 2.5 amu^½ Å in mass-weighted distance, and give 0.15 eV to phonons, so the emission peaks at 0.96 eV. By the forces that set off that motion, the phonons' mean energy is 36 meV, and so the Huang–Rhys factor is 4.3. That makes the band 0.17 eV wide at half its height in the cold, and 0.23 eV at 300 K. The two states' parabolas cross 1.5 eV up, which is the classical barrier to capture without light. Any error in HSE06's gap passes into these energies. Stiff modes rule the phonons' mean energy, so the Huang–Rhys factor is a lower bound. The electron is taken from its band's edge, though by this method it first traps itself in this crystal, by at least 0.22 eV, which would lower the zero-phonon line by as much. In our tests in GaN, this method's emission peaks were 0.15 to 0.9 eV too low.", "By a count of its electrons it could be a donor, but no run at a positive charge gave a state that is counted. r²SCAN's valence band lies above HSE06's, and may cover a donor level. So any level near that band may be wrong, and a positive charge may be stable.", "F₂ is taken as no richer than at 1000 K and 1 bar, and all else is at 0 K. With the Fermi level less than 0.14 eV below the conduction-band bottom its energy is below zero, so it would form until it had pushed the Fermi level back.", "The remaining notes are on the crystal's structure and ground state.", "Learned potentials relaxed some other structures of this formula and put them higher, and DFT didn't calculate them, so one may still be lower.", "At its size, the gap in r²SCAN+rVV10 is typically 20 to 40% too narrow, by our tests, and can be under half the real one."]}, "run_times": {"this_property": ["Our DFT code, r²SCAN single point (20 atoms, 24 k-points): 9 s on 4 vCPUs (AMD EPYC).", "Our DFT code, r²SCAN single point (20 atoms, 96 k-points): 10 s on 16 vCPUs (AMD EPYC).", "Our DFT code, r²SCAN single point with band energies, 2 runs (20 atoms, 24 k-points): 12 s (bands at 68 k-points) and 13 s (bands at 54 k-points) on 16 vCPUs (AMD EPYC).", "Our DFT code, r²SCAN single point with band energies, 2 runs (20 atoms): 16 s (24 k-points, bands at 15 k-points) and 16 s (45 k-points, bands at 4 k-points) on 4 vCPUs (AMD EPYC).", "Our DFT code, HSE06 single point with band energies (20 atoms, 36 k-points, bands at 5 k-points): 2.7 min on 32 vCPUs (AMD EPYC).", "Our DFT code, r²SCAN DFPT Γ-point phonons, permittivity and Born charges with their ground state (20 atoms, 60 k-points, further k-points of its own for the field's response): 2.2 min on 16 vCPUs (AMD EPYC).", "pydefect, finite-size charge corrections, 13 runs: 2 to 4 s each on 4 vCPUs, summing to 39 s.", "Its runs, timed or not, include those on the perfect crystal, and any on an element, but not those behind its hull of competing phases."]}}